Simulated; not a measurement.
{"formula": "Ba3Al(BO3)3", "space_group": "R-3", "property": "point defect", "of": {"defect": "interstitial O"}, "method": {"name": "HSE06 supercell at one k-point, with the atoms held where r²SCAN left them after a search in PBEsol, and corrected for its size", "program": "VASP 6.6.1, with our DFT code for the band gap and the permittivities, and pydefect 0.10.1 for the correction"}, "notes": ["Charges from +2 to −2 were calculated, in a supercell of 128 atoms whose images lie 12.6 Å apart. There, at one mean-value k-point, away from Γ, VASP relaxed 16 defect structures with PBEsol, and then, with r²SCAN, the best at each charge that the defect held. A relaxation stops, often at its first step in the second functional, once it is predicted to gain under 4 meV more in the first or 8 meV in the second, and that gain is counted. One that runs out of steps may have up to 50 meV left. The size correction (after Kumagai and Oba) uses a static permittivity of 10.1 to 10.5 by axis.", "Each charge's spin was chosen at a k-point that splits degenerate levels, and in PBEsol unless another came close there, so a higher one may be the true one. Only its likeliest places were calculated, so a lower one may have been missed. Only the nearest neighbours are listed, so longer bonds may be left out.", "The remaining notes are on the crystal's structure and ground state.", "The gap in r²SCAN is typically 20 to 30% too narrow, by our tests."], "caution": "Some of these results are doubtful; see the notes after them.", "values": {"host_band_gap_eV": 6.34, "stable_charges": [1, 0, -1, -2], "transition_levels": [{"charges": "+1/0", "above_valence_band_eV": 0.98, "below_conduction_band_eV": 5.36}, {"charges": "0/-1", "above_valence_band_eV": 2.51, "below_conduction_band_eV": 3.84}, {"charges": "-1/-2", "above_valence_band_eV": 2.66, "below_conduction_band_eV": 3.69}]}, "structure": {"cell": {"a": 12.593, "c": 9.005}, "sites": [["Ba", "18f", 0.0377, 0.4717, 0.3012], ["Al", "3a", 0, 0, 0], ["Al", "3b", 0, 0, 0.5], ["B", "18f", 0.051, 0.173, 0.2333], ["O", "18f", 0.0153, 0.2562, 0.1935], ["O", "18f", 0.0268, 0.8914, 0.1315], ["O", "18f", 0.044, 0.1422, 0.3821]], "relaxed_in": "r²SCAN", "starting_structure": "a guess, made by putting other elements into another crystal's structure, and relaxing or resizing it with learned potentials"}, "ground_state": {"method": "r²SCAN", "program": "our DFT code", "energy_above_hull_meV_per_atom": 2, "magnetic_order": "none"}, "notes_on_the_results": {"notes": ["VASP then ran HSE06 on four of the defect's structures and on the perfect cell, with the atoms held. Those are the states that were stable in r²SCAN or might become so, and the hybrid hasn't tested any other charge. The valence-band top is the perfect cell's highest level, moved by r²SCAN's step from its k-point to the true top, and the gap of 6.3 eV is HSE06's by our DFT code.", "As the Fermi level rises through the gap, the defect's charge goes from +1 to 0, then −1, then −2. (+1/0) lies 0.98 eV above the valence-band top and 5.36 eV below the conduction-band bottom. (0/−1) lies 2.51 eV above the valence-band top and 3.84 eV below the conduction-band bottom. (−1/−2) lies 2.66 eV above the valence-band top and 3.69 eV below the conduction-band bottom.", "Counting from the valence-band top, the study from r²SCAN's energies, in the same gap, has (+1/0) at 1.01 eV; (0/−1) at 2.32 eV; (−1/−2) at 2.74 eV.", "At a charge of −2, it has 1 B at 1.45 Å. At a charge of −1, with one unpaired electron and 92% of the atoms' spin on two O, it has 1 B at 1.51 Å. At a charge of 0, it has 1 O at 1.48 Å. At a charge of +1, with one unpaired electron and 88% of the atoms' spin on two O, it has 1 O at 1.33 Å and 1 B at 1.60 Å, and one B atom has moved 0.8 Å off its site.", "At a charge of +1, HSE06 leaves a force of 1.6 eV/Å, net of any in the perfect cell, on an atom, so that state might gain up to some tenths of an eV by relaxing.", "The charge −1 is stable by only 0.08 eV, which is within this method's error, so it may not be stable at all. HSE06 often makes so wide a gap too narrow, by a few tenths of an eV or, in the widest, by over 2 eV, so levels may lie further from one edge or both than is given, and one just inside the true gap may be missed."], "on_the_method": {"known_error": "This sort of defect wasn't checked systematically, but donors' levels deeper than 0.1 eV were 0.3 eV from measured ones on average, and anion vacancies' 0.5 eV."}}, "run_times": {"this_property": ["Our DFT code, r²SCAN single point (32 atoms, 3×3×3 k-mesh): 16 s on 4 vCPUs (AMD EPYC).", "Our DFT code, HSE06 single point with band energies (32 atoms, 3×3×3 k-mesh, bands at 1 k-point): 84 s on 16 vCPUs (AMD EPYC).", "Our DFT code, r²SCAN single point with band energies (32 atoms, 54 k-points, bands at 4 k-points): 10 s on 16 vCPUs (AMD EPYC).", "Our DFT code, r²SCAN DFPT Γ-point phonons, permittivity and Born charges with their ground state (32 atoms, 3×3×3 k-mesh, further k-points of its own for the field's response): 43 s on 16 vCPUs (AMD EPYC).", "pydefect, finite-size charge corrections, 19 runs: 2 s each on 4 vCPUs, summing to 38 s.", "Its runs, timed or not, include those on the perfect crystal, and the semilocal search for the defect's structures."]}}